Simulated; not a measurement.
{"formula": "Cs2U2O7", "space_group": "C2/m", "property": "dielectric response", "method": {"name": "r²SCAN perturbation theory, at 0 K", "program": "dft", "known_error": "In our tests against measurements, in r²SCAN, electronic permittivities under 5, in transition metals' compounds, were typically 10% off (4 crystals), and static ones under 20 were 4% off (85, mostly measured at room temperature), but no tested crystal had Pa or a heavier actinide."}, "notes": ["The indices and the reflectance, at normal incidence, hold well below the gap and above the vibrations, and the polarisability is by Clausius and Mossotti's relation. A single permittivity is a mean over directions, and the single index and the reflectance follow from the mean electronic permittivity. The principal indices are listed lowest first, and the birefringence is their spread.", "Tensors have x along a and y in the plane of a and b, and a Born tensor is that of the atom at its site's listed position, with a row for each direction of the field. An element's sites are numbered in the structure's order.", "The listed frequencies are harmonic, at Γ and transverse, with each degenerate set given once. Stability away from Γ wasn't calculated.", "The values leave out spin–orbit coupling.", "The remaining notes are on the crystal's structure and ground state.", "Where empty 5f levels set the gap, that in r²SCAN can be far narrower than a hybrid functional's, and we haven't tested it against measurement.", "With spin–orbit coupling a gap in r²SCAN is usually too narrow, so it needn't be nearer the real one than the gap without."], "structure": {"cell": {"a": 14.574, "b": 4.338, "c": 7.552, "beta": 113.6}, "sites": [["Cs", "4i", 0.3977, 0, 0.5846], ["U", "4i", 0.1473, 0, 0.9917], ["O", "2a", 0, 0, 0], ["O", "4i", 0.089, 0, 0.7241], ["O", "4i", 0.1997, 0, 0.2591], ["O", "4i", 0.3094, 0, 0.0044]], "relaxed_in": "r²SCAN", "starting_structure": "a calculated one from the Materials Project"}, "values": {"static_permittivity": 12.7, "electronic_permittivity": 3.71, "ionic_permittivity": 9.03, "refractive_index": 1.93, "principal_refractive_indices": [1.795, 1.927, 2.047], "birefringence": 0.252, "reflectance_below_the_gap": 0.1, "electronic_polarisability_Å3_per_formula_unit": 24.8, "static_permittivity_tensor": [[18.5, 0, -0.44], [0, 12.2, 0], [-0.44, 0, 7.54]], "electronic_permittivity_tensor": [[4.19, 0, 0], [0, 3.71, 0], [0, 0, 3.22]], "born_charges_e": [{"site": "Cs", "mean": 1.42, "tensor": [[1.28, 0, 0.02], [0, 1.33, 0], [0.01, 0, 1.66]]}, {"site": "U", "mean": 5.98, "tensor": [[7.11, 0, -0.02], [0, 5.61, 0], [-0.01, 0, 5.22]]}, {"site": "O1", "mean": -2.78, "tensor": [[-6.51, 0, 0.17], [0, -1.05, 0], [0.06, 0, -0.79]]}, {"site": "O2", "mean": -1.64, "tensor": [[-0.95, 0, -0.09], [0, -0.98, 0], [-0.1, 0, -3.0]]}, {"site": "O3", "mean": -1.66, "tensor": [[-1.08, 0, 0.08], [0, -0.92, 0], [0.09, 0, -2.98]]}, {"site": "O4", "mean": -2.71, "tensor": [[-3.1, 0, -0.08], [0, -4.51, 0], [-0.03, 0, -0.51]]}], "infrared_active_frequencies_cm-1": [50, 58, 72, 110, 121, 205, 245, 247, 290, 294, 344, 392, 505, 744, 767], "permittivity_that_each_adds": [0.94, 0.54, 1.06, 0.0, 0.01, 0.01, 2.73, 0.61, 1.26, 0.02, 0.02, 1.26, 0.21, 0.03, 0.31], "other_optical_frequencies_cm-1": [43, 56, 77, 105, 108, 171, 201, 219, 248, 257, 287, 358, 441, 768, 771], "highest_polar_longitudinal_frequency_cm-1": 874}, "ground_state": {"method": "r²SCAN", "program": "dft", "energy_above_hull_meV_per_atom": 7, "magnetic_order": "none"}, "notes_on_the_results": {"notes": ["Of the 9.03 that the ions add to the mean permittivity, 2.73 comes from the vibration at 245 cm⁻¹ (kinetic energy 84% O and 16% U), 1.26 from that at 392 cm⁻¹ (95% O) and 1.26 from that at 290 cm⁻¹ (99% O). The lowest vibration that adds 0.1 or more is at 50 cm⁻¹ (63% Cs, 23% U and 14% O), and adds 0.94. The polar vibrations' mean frequency, weighted by what each adds and taken over inverse squares, is 105 cm⁻¹.", "The lowest optical vibration's kinetic energy is 98% Cs, and the highest one's 94% O.", "The structure's symmetry forbids piezoelectricity.", "The remaining notes are on the crystal's structure and ground state.", "The crystal lies 7 meV per atom above another structure of this formula, one built by analogy with a form of Ba₂U₂O₇, in space group Imma."]}, "run_times": {"this_property": ["r²SCAN DFPT Γ-point phonons, permittivity and Born charges with their ground state (11 atoms, 72 k-points, 288-point k-mesh for the field's response in a reduced basis, 480-point k-mesh for the sum of the electric susceptibility): 6.7 min on 16 vCPUs (AMD EPYC)."]}}